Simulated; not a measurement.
{"material": "amorphous Ti₆₇Ge₃₃ oxide", "nominal_atomic_percent": {"Ge": 11.0, "O": 66.67, "Ti": 22.33}, "how_its_cells_were_made": "The learned potential PET-MAD-S 1.6 cooled 6 melts of about 100 atoms (starting temperature 2900 to 3300 K) at 63 to 73 K/ps, with its pressure corrected to DFT's, to 45% of their starting temperature, and then to 300 K in a few ps. VASP, in r²SCAN+rVV10 without spin, then relaxed each glass's atoms and volume at 0 K. Springs kept the hot anions from pairing. So fast a quench leaves more disorder than a real glass has, and the composition may really crystallise or unmix.", "cell": "Number 6 of 6. One cell's values scatter about the glass's.", "atoms_in_the_cell": {"Ge": 11, "O": 68, "Ti": 23}, "structure": {"method": "A learned potential's quench, last relaxed in r²SCAN+rVV10 by our DFT code.", "cubic_cell_side_angstrom": 10.63, "positions_angstrom": {"Ge": [[7.3, 10.5, 4.09], [2.74, 6.02, 9.89], [3.02, 3.55, 8.08], [9.41, 2.54, 6.9], [7.0, 6.41, 3.94], [1.99, 8.81, 5.68], [6.38, 4.59, 1.54], [8.18, 0.38, 9.18], [0.41, 0.7, 10.01], [5.3, 7.04, 6.27], [2.49, 9.65, 0.68]], "O": [[1.57, 0.79, 0.76], [9.7, 7.51, 8.87], [7.68, 9.07, 3.09], [0.99, 10.03, 4.91], [6.93, 10.62, 1.02], [3.94, 6.07, 6.0], [6.09, 7.6, 4.82], [10.56, 2.46, 5.64], [0.99, 7.42, 6.14], [8.97, 10.52, 4.92], [3.35, 8.27, 0.01], [6.63, 4.92, 4.75], [3.46, 8.69, 4.78], [10.24, 9.89, 2.44], [4.78, 4.0, 7.91], [8.72, 6.73, 3.87], [8.65, 7.93, 6.3], [4.32, 6.45, 9.09], [0.54, 1.95, 3.0], [8.91, 0.98, 7.6], [5.46, 2.2, 0.53], [6.53, 6.18, 2.26], [0.46, 5.08, 4.88], [7.8, 3.67, 0.99], [3.37, 1.98, 9.19], [2.27, 9.32, 7.37], [5.42, 4.91, 0.14], [7.42, 9.71, 8.3], [6.0, 3.34, 2.71], [5.49, 0.07, 3.79], [2.9, 2.15, 6.83], [7.83, 2.94, 6.21], [5.53, 2.51, 5.45], [5.06, 8.57, 2.28], [0.58, 4.4, 2.34], [9.79, 3.41, 8.33], [2.52, 6.1, 3.66], [9.29, 5.58, 6.69], [7.55, 1.46, 3.26], [3.94, 0.04, 1.03], [9.56, 10.38, 10.05], [2.52, 4.3, 9.61], [2.18, 9.33, 2.4], [0.28, 7.48, 3.64], [10.59, 7.27, 1.2], [7.19, 3.84, 8.72], [6.13, 1.34, 8.03], [5.09, 8.41, 7.35], [4.16, 0.26, 6.35], [1.63, 6.94, 8.92], [2.04, 4.55, 7.0], [4.26, 10.22, 8.85], [6.8, 10.15, 5.85], [6.5, 6.17, 7.27], [7.61, 6.25, 9.5], [7.93, 1.79, 10.18], [2.86, 2.94, 1.43], [10.34, 9.49, 7.36], [2.42, 6.05, 0.96], [9.73, 5.05, 10.54], [2.97, 0.78, 3.8], [1.26, 9.51, 9.96], [6.06, 8.38, 10.28], [3.03, 3.5, 4.64], [10.49, 2.41, 0.04], [1.13, 1.02, 8.45], [8.8, 3.7, 3.84], [8.25, 7.84, 1.07]], "Ti": [[1.08, 2.86, 1.46], [4.08, 9.7, 3.31], [9.29, 6.81, 10.53], [5.63, 10.28, 7.24], [8.96, 3.53, 9.94], [1.05, 0.07, 3.26], [10.12, 6.64, 5.27], [3.75, 1.88, 5.09], [7.01, 1.8, 1.36], [8.36, 6.71, 7.64], [7.0, 3.18, 4.35], [6.23, 2.93, 7.34], [10.49, 3.47, 4.09], [8.77, 9.84, 6.57], [0.79, 8.46, 8.44], [6.61, 8.87, 1.37], [3.76, 1.75, 0.37], [2.88, 0.54, 7.9], [1.33, 6.21, 2.39], [2.52, 5.12, 5.33], [9.52, 8.23, 2.55], [4.6, 8.39, 9.34], [6.03, 5.32, 9.1]]}}, "density": {"method": "The volume that VASP's r²SCAN+rVV10 gave after the learned potential's quench.", "known_error": "It was 4% from the measured density (root mean square) in 45 oxide glasses and dense films.", "g_per_cm3": 4.13}, "thermal_conductivity": {"method": "Calculated by the harmonic theory of Allen and Feldman, in r²SCAN+rVV10 without spin, by our plane-wave PAW DFT code. That relaxed the cell's atoms again at its volume, to 0.003 eV/Å, and found its force constants by perturbation theory, at 500 eV and Γ. They were interpolated to 4×4×4 wavevectors, with the long-ranged forces of the Born charges. A mode's diffusivity sums its couplings to the others by the heat flux, and we gave that sum's delta function a Gaussian's standard deviation of 1.2 meV, which is four spacings of the lower half of the modes. The modes have Bose–Einstein statistics, and the structure is frozen at every temperature. Anharmonicity, the long free paths of sound waves, any electrons' heat and a film's interfaces are left out.", "known_error": "It usually reads low, and it failed its check on films. For about 55 bulk oxide glasses at room temperature, it gave a median 0.8 of the measured value, and 0.65 to 1.1 for eight in ten. About a quarter of those were measured as diffusivities, which we multiplied by our own heat capacities. For 19 oxide and nitride films the median was 0.8 too, but that range was 0.5 to 1.6, and it predicted the changes between one laboratory's films no better than assuming none. In–Zn and In–Ga–Zn oxides read 0.45 to 0.75, and no oxide of Hf or Zr could be checked. Other temperatures are nearly unchecked, and the cold values can be much lower still, as Si₃N₄'s was at 100 K.", "at_300_k_w_per_m_k": 0.991, "along_x_y_and_z_at_300_k_w_per_m_k": [0.911, 1.02, 1.04], "by_temperature_w_per_m_k": {"100 K": 0.464, "150 K": 0.663, "200 K": 0.808, "250 K": 0.913, "300 K": 0.991, "400 K": 1.09, "500 K": 1.15, "600 K": 1.19}}, "dielectric_response": {"method": "Perturbation theory in r²SCAN+rVV10 by our DFT code, on a shifted 2×2×2 mesh, with the ions' part from the harmonic modes at Γ. One soft mode can dominate that part in a cell.", "known_error": "These weren't themselves checked against measurements. In 356 oxide cells both constants were a median 2% above those of a method in VASP, whose static constant erred by about 25% against measured oxides. That one was 1.6 to 1.8 times too high for five of nine films with much La or Zr, and only 0.4 to 0.6 of the four highest measured constants, those of Nb₂O₅, SrTa₂O₆, LaLuO₃ and a bismuth borate.", "electronic_dielectric_constant": 4.67, "static_dielectric_constant": 20.0, "mean_born_charges_e": {"Ge": 4.03, "O": -2.34, "Ti": 5.0}}, "run_times": ["r²SCAN+rVV10 relaxation, perturbation theory with a field and Allen–Feldman sums in our DFT code (102 atoms): 665 s on 16 vCPUs (Intel Xeon)."]}